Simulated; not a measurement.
{"formula": "SrCo2O4", "space_group": "Pmmn", "property": "band gap", "method": {"name": "HSE06, without phonons or spin–orbit coupling, but for the values that name the coupling", "program": "dft", "known_error": "In our tests on eight compounds of Cr, Fe, Co or Ni without moments, HSE06's gap was always wider than the measured one, by 0.5 to 2.3 eV, about as much as it lay above plain r²SCAN's."}, "notes": ["If this gap lies between the filled and the empty d levels of Co, HSE06 may overstate it, since in pyrite it sets such levels over 1 eV farther apart than GW does (Zhang and Jiang, 2021, Front. Chem. 9, 747972).", "HSE06's band edges were sought on its k-mesh, at points where the ground state's bands lie at or near their edges, and where its own levels pointed to a narrower gap. So a place that symmetry doesn't fix is usually taken from those bands, and is only rough.", "Coordinates of k are in the reciprocal axes of the conventional cell."], "structure": {"origin_choice": 2, "cell": {"a": 5.697, "b": 11.413, "c": 4.946}, "sites": [["Sr", "2a", 0.25, 0.25, 0.1351], ["Sr", "2b", 0.25, 0.75, 0.4558], ["Co", "4c", 0, 0, 0], ["Co", "4e", 0.25, 0.0033, 0.5004], ["O", "4e", 0.25, 0.0876, 0.8295], ["O", "4e", 0.25, 0.5836, 0.1653], ["O", "8g", 0.0021, 0.5894, 0.6656]], "relaxed_in": "r²SCAN+U (U = 2.3 eV on Co)", "starting_structure": "a guess, made by putting other elements into another crystal's structure, and relaxing or resizing it with learned potentials"}, "values": {"band_gap_eV": 4.02, "gap_type": "indirect", "valence_top_at": "near k = (0.35, 0, 0.1)", "conduction_bottom_at": "zone-boundary point k = (0, 0, 0.5)", "least_direct_gap_eV": 4.1, "least_direct_gap_at": "zone-boundary point k = (0, 0, 0.5)", "band_gap_with_spin_orbit_eV": 4.02}, "ground_state": {"method": "r²SCAN+U", "program": "dft", "energy_above_hull_meV_per_atom": 0, "band_gap_eV": 2.71, "magnetic_order": "none"}, "notes_on_the_results": {"notes": ["Spin–orbit coupling doesn't change the gap in r²SCAN on this structure, and so is taken not to change HSE06's."]}, "run_times": {"this_property": ["HSE06 single point with band energies (28 atoms, 32 k-points, bands at 3 k-points): 44 s on 16 vCPUs (AMD EPYC).", "r²SCAN single point (28 atoms, 36 k-points): 11 s on 4 vCPUs (AMD EPYC).", "r²SCAN single point (28 atoms, 120 k-points): 12 s on 16 vCPUs (AMD EPYC).", "r²SCAN single point with band energies, 3 runs (28 atoms, 36 k-points): from 11 s (bands at 25 k-points) to 19 s (bands at 71 k-points) on 16 vCPUs (AMD EPYC), summing to 46 s.", "r²SCAN+SOC single point with band energies (28 atoms, 36 k-points, with a search for the band edges over many further k-points): 25 s on 16 vCPUs (AMD EPYC).", "Together these used 35 vCPU-minutes.", "Of these, the runs added for a hybrid functional (methods run: HSE06) used 12 vCPU-minutes.", "Of these, the runs added for a study of the band edges with spin–orbit coupling (methods run: r²SCAN, r²SCAN+SOC) used 23 vCPU-minutes.", "A calculation may also rest on runs that weren't added for it."]}}